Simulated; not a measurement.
{"molecule": "Ir(C2H4)", "what": "How (ethylene)iridium ionises, takes up an electron and breaks into ions, in the gas", "formula": "C2H4Ir", "ligands": {"C2H4": "ethylene"}, "about": "Each species is calculated as one molecule in vacuum, in its lowest form found. Molecules are chosen to fill series, and some have never been made.", "series": ["The ions of M(C2H4), in the gas", "The ions of IrL (L neutral), in the gas", "Ions by the loss of C2H4 from M(C2H4), in the gas", "Ions by the loss of L from IrL (L neutral), in the gas"], "method": {"program": "PySCF 2.15.1, with density fitting. Our own code converges most of its orbitals, by direct minimisation, moves the atoms, and does some of its sums in a faster order.", "structures": "Relaxed in ωB97X-D3(BJ) and def2-TZVP (def2-SVP on C and H past 12 atoms), with core potentials beyond Kr, and with diffuse s and p functions for an anion. Differences of its forces gave the harmonic vibrations. Hirshfeld's charges and spins rest on spherical, spin-restricted Hartree–Fock atoms in their ground configurations, with fractional fillings.", "search": "A neutral's shapes, conformers and spins were searched with the learned potential OrbMol-v2, and then with DFT. Each ion was relaxed in its likely spins, first in def2-SVP, from the neutral's structure, from forms that the potential proposed and, with up to 8 atoms, from stretched and bent ones. It's the lowest form that any start reached, even if its bonds changed. Other isomers weren't searched for, and may lie lower.", "energies": "Differences of single points on those structures, with all electrons and scalar relativity (X2C), in x2c-TZVPPall with diffuse s, p and d functions (on H, x2c-TZVPall with a diffuse s). Each electronic state is the lowest found in ωB97X-D3(BJ), and the other methods start from it. Open shells are unrestricted, and so is a singlet where that was found to lower it. The main method is ωB97M-V, whose VV10 term is added after convergence, and B2GP-PLYP is a double hybrid. Each species has the spin that is lowest in ωB97M-V, unless all three other functionals put another lower. PBE0, and r²SCAN more so, tend to spread a hole or an extra electron too widely, which makes such ions too stable. An anion counts only if it holds its electron, in ωB97M-V and at its own structure, since the energy of one that doesn't depends on the basis.", "CCSD(T)": "On BHandHLYP's determinant of the same state, in x2c-QZVPPall with diffuse s to f functions (on H, x2c-TZVPPall with diffuse s and p). The empty orbitals are cut to the natural ones with fillings over about 10⁻⁴, and MP2 adds the rest. The valence is correlated, with the outer core of groups 1 to 12 and the filled d shell of groups 13 and 14. It isn't extrapolated to a complete basis.", "shared_terms": "Every method's value includes the same spin–orbit shift, from two-component X2C with Boettger's screening, in a split-valence basis, with 30% exact and 70% non-collinear Slater exchange, whose spin part is scaled where a transition metal's spin would otherwise change. In tests that scaling itself lowered a state by up to 0.14 eV (2% of an ionisation energy), and which states had it isn't recorded. The shift can also miss much of a degenerate level's lowering, which matters most in small radicals of heavy metals. Adiabatic values and thresholds are for 0 K, with the same unscaled zero-point energies. Vertical ones have none. An affinity is positive where the anion lies below the neutral.", "neutrals_whose_search_was_refined_in_PBE0-D3(BJ)_in_dft": ["C2H4"]}, "checks_against_measurements": ["On 24 measured vertical ionisation energies of transition metals' compounds (d⁰ and d¹⁰ halides and oxides, metallocenes and two carbonyls), ωB97M-V is off by a mean of 0.22 eV (2.3%), which passes the limit of 5% that was set beforehand, as do its trends. It had no case like this one, so this counts as unchecked.", "On 23 measured adiabatic ionisation energies of transition metals' compounds (small oxides, carbonyls, Cp compounds and three monofluorides), ωB97M-V is off by a mean of 0.22 eV (2.9%), which passes the limit of 5% that was set beforehand, as do its trends. It had no case like this one, so this counts as unchecked.", "On 36 measured adiabatic electron affinities of transition metals' compounds (mostly oxides and carbonyls, with only two halides), ωB97M-V is off by a mean of 0.20 eV (9.8%), which passes the limit of 12% that was set beforehand, as do its trends. It had no case like this one, so this counts as unchecked.", "On 14 measured vertical detachment energies (two thirds of them of metal halides' closed-shell anions), ωB97M-V is off by a mean of 0.13 eV (2.7%), but that is too few to judge. It gave no value for 1 more. Its mean signed error is -2.0%, and its largest is 0.22 eV. Its differences between related molecules are 17% off, and 5 of the 5 that are clearly not zero have the right sign. The other methods' mean errors are PBE0-D3(BJ) 11.1% on 14, r²SCAN-D4 15.0% on 14, B2GP-PLYP-D3(BJ) 5.4% on 14, CCSD(T) 1.2% on 14.", "On 16 measured thresholds of dissociative ionisation (of halomethanes, three hydrides and three carbonyls), ωB97M-V is off by a mean of 0.25 eV (2.1%), which passes the limit of 3% that was set beforehand, as do its trends. It had no case like this one, so this counts as unchecked.", "Vertical affinities and the other thresholds have no check of their own."], "check_of_the_search": "120 of these molecules, of up to 25 atoms, were drawn at random and calculated again from other starts, with twice the search. Of 63 main-group ones, 59 kept their ionisation energies and adiabatic affinity within 0.05 eV (about 0.5% of an ionisation energy), and in 1 a value changed by over 0.2 eV or only one search found the ion. Of 57 with a transition metal, 54 kept their ionisation energies and adiabatic affinity within 0.05 eV (about 0.5% of an ionisation energy), and in none a value changed by over 0.2 eV or only one search found the ion.", "check_in_a_second_code": "Psi4 1.11 repeated ωB97M-V's single points for 56 small molecules drawn at random, from its own first guess and with no search for the electronic state. Of 99 adiabatic ionisation energies and affinities, 88 agree within 0.02 eV (about 0.2% of an ionisation energy, or 1% of an affinity), and 9 differ by over 0.1 eV. In 8 of those Psi4's total energies are the higher, as they would be if it stopped in a higher state. The median difference is 0.3 meV. ", "doubts": ["Some of these results are doubtful; see the notes after them."], "ionisation": {"vertical_ionisation_energy": {"eV": {"ωB97M-V": 7.49, "PBE0-D3(BJ)": 7.48, "r²SCAN-D4": 7.55, "B2GP-PLYP-D3(BJ)": 7.67, "CCSD(T)": 7.66}, "agreement": "They agree on its sign, and span 0.19 eV (3% of ωB97M-V's).", "of_which_eV": {"spin–orbit": -0.06}}, "adiabatic_ionisation_energy": {"eV": {"ωB97M-V": 7.45, "PBE0-D3(BJ)": 7.48, "r²SCAN-D4": 7.56, "B2GP-PLYP-D3(BJ)": 7.65, "CCSD(T)": 7.65}, "agreement": "They agree on its sign, and span 0.20 eV (3% of ωB97M-V's).", "of_which_eV": {"zero-point": 0.01, "spin–orbit": -0.06}}, "the_ion's_relaxation_from_the_neutral's_structure_in_ωB97M-V_eV": -0.05, "the_orbital_that_is_emptied_in_ωB97M-V": {"percent_on": {"Ir 5d": 60, "Ir 6s": 33, "C 2p": 6}, "rms_radius_Å": 1.4, "without_that_electron_it_is_a": "triplet"}}, "attachment": {"vertical_electron_affinity": {"eV": {"ωB97M-V": 0.41, "PBE0-D3(BJ)": 0.58, "r²SCAN-D4": 0.69, "B2GP-PLYP-D3(BJ)": 0.4, "CCSD(T)": 0.81}, "agreement": "They agree on its sign, and span 0.41 eV (100% of ωB97M-V's).", "of_which_eV": {"spin–orbit": -0.16}}, "adiabatic_electron_affinity": {"eV": {"ωB97M-V": 0.48, "PBE0-D3(BJ)": 0.64, "r²SCAN-D4": 0.76, "B2GP-PLYP-D3(BJ)": 0.45, "CCSD(T)": 0.88}, "agreement": "They agree on its sign, and span 0.43 eV (90% of ωB97M-V's).", "of_which_eV": {"zero-point": 0.04, "spin–orbit": -0.16}}, "anion's_vertical_detachment_energy": {"eV": {"ωB97M-V": 0.48, "PBE0-D3(BJ)": 0.63, "r²SCAN-D4": 0.75, "B2GP-PLYP-D3(BJ)": 0.45, "CCSD(T)": 0.87}, "agreement": "They agree on its sign, and span 0.42 eV (88% of ωB97M-V's).", "of_which_eV": {"spin–orbit": -0.17}}, "the_ion's_relaxation_from_the_neutral's_structure_in_ωB97M-V_eV": -0.03, "the_extra_electron's_orbital_in_the_relaxed_anion_in_ωB97M-V": {"percent_on": {"Ir 5d": 98}, "rms_radius_Å": 1.1, "note": "One of the two states is a broken-symmetry singlet, which can make this orbital too local.", "without_that_electron_it_is_a": "doublet"}}, "breaking": {"a_threshold_is": "The least energy that an electron has to bring, for two parts at rest in their lowest forms. An ion can appear later than that, since no barrier or rate of breaking is calculated, and attachment happens only at the molecule's resonances, which aren't calculated either. A negative threshold means that the step gives out energy. To break a bond into neutrals or an ion pair, an electron usually has to excite the molecule first, which can take several eV more than the energy given. Only the breaks that are listed were calculated, and another, such as one within a ligand or the loss of H2 or HX, may need less.", "breaks": [{"parts": [{"species": "Ir", "name": "iridium atom", "spins": {"Ir": "quartet", "Ir⁺": "quintet", "Ir⁻": "triplet"}, "in_ωB97M-V_eV": {"adiabatic ionisation energy": 8.86, "adiabatic electron affinity": 1.39}}, {"species": "C2H4", "name": "ethylene", "spins": {"C2H4": "singlet", "C2H4⁺": "doublet"}, "in_ωB97M-V_eV": {"adiabatic ionisation energy": 10.23}, "notes": ["No form of C2H4⁻ was found that holds its electron and lies less than 1 eV above C2H4, in ωB97X-D3(BJ) and without zero-point energy."]}], "thresholds": [{"bond dissociation energy at 0 K": "Ir(C2H4) → Ir + C2H4", "eV": {"ωB97M-V": 1.9, "PBE0-D3(BJ)": 2.04, "r²SCAN-D4": 2.21, "B2GP-PLYP-D3(BJ)": 2.16, "CCSD(T)": 2.03}, "agreement": "They agree on its sign, and span 0.31 eV (16% of ωB97M-V's).", "of_which_eV": {"zero-point": -0.06, "spin–orbit": -0.31}}, {"dissociative ionisation": "e⁻ + Ir(C2H4) → Ir⁺ + C2H4 + 2 e⁻", "eV": {"ωB97M-V": 10.76, "PBE0-D3(BJ)": 10.9, "r²SCAN-D4": 11.05, "B2GP-PLYP-D3(BJ)": 10.97, "CCSD(T)": 10.7}, "agreement": "They agree on its sign, and span 0.35 eV (3% of ωB97M-V's).", "of_which_eV": {"zero-point": -0.06, "spin–orbit": -0.25}, "dissociation_energy_of_Ir(C2H4)⁺_into_these_in_ωB97M-V_eV": 3.32}, {"dissociative ionisation": "e⁻ + Ir(C2H4) → Ir + C2H4⁺ + 2 e⁻", "eV": {"ωB97M-V": 12.13, "PBE0-D3(BJ)": 12.25, "r²SCAN-D4": 12.38, "B2GP-PLYP-D3(BJ)": 12.44, "CCSD(T)": 12.5}, "agreement": "They agree on its sign, and span 0.37 eV (3% of ωB97M-V's).", "of_which_eV": {"zero-point": -0.12, "spin–orbit": -0.31}, "dissociation_energy_of_Ir(C2H4)⁺_into_these_in_ωB97M-V_eV": 4.69}, {"dissociative attachment": "e⁻ + Ir(C2H4) → Ir⁻ + C2H4", "eV": {"ωB97M-V": 0.51, "PBE0-D3(BJ)": 0.63, "r²SCAN-D4": 0.62, "B2GP-PLYP-D3(BJ)": 0.66, "CCSD(T)": 0.38}, "agreement": "They agree on its sign, and span 0.28 eV (55% of ωB97M-V's).", "of_which_eV": {"zero-point": -0.06, "spin–orbit": -0.09}, "dissociation_energy_of_Ir(C2H4)⁻_into_these_in_ωB97M-V_eV": 0.99}, {"ion pair": "e⁻ + Ir(C2H4) → Ir⁻ + C2H4⁺ + e⁻", "eV": {"ωB97M-V": 10.74, "PBE0-D3(BJ)": 10.84, "r²SCAN-D4": 10.79, "B2GP-PLYP-D3(BJ)": 10.93, "CCSD(T)": 10.85}, "agreement": "They agree on its sign, and span 0.19 eV (2% of ωB97M-V's).", "of_which_eV": {"zero-point": -0.12, "spin–orbit": -0.09}}]}], "notes": ["In ωB97M-V the lowest dissociative ionisation here is e⁻ + Ir(C2H4) → Ir⁺ + C2H4 + 2 e⁻, at 10.76 eV. It's the lowest in the other methods too."]}, "structures": [{"species": "Ir(C2H4)", "spin": "doublet", "⟨S²⟩_in_ωB97M-V": 0.76, "spins_relaxed": ["doublet", "quartet"], "starts_relaxed": {"by the learned potential": 46, "by DFT": 10}, "in_ωB97X-D3(BJ)": {"parts": [{"part": "Ir", "count": 1, "Hirshfeld_charge_e": 0.06, "Hirshfeld_spin": 1.01}, {"part": "C2H4", "count": 1, "distances_Å": {"Ir–C": [2.029, 2.029]}, "Hirshfeld_charge_e": -0.06, "Hirshfeld_spin": -0.01}], "zero_point_energy_eV": 1.46, "harmonic_wavenumbers_cm⁻¹": "527 570 727 809 850 1014 1038 1197 1210 1462 1532 3112 3121 3178 3198", "atoms_Å": "Ir 0.000 0.000 0.000; C 1.512 0.920 0.991; C 0.933 1.802 0.022; H 1.296 1.059 2.048; H 2.481 0.463 0.796; H 1.461 2.011 -0.906; H 0.278 2.608 0.347"}}, {"species": "Ir(C2H4)⁺", "spin": "triplet", "⟨S²⟩_in_ωB97M-V": 2.01, "spins_relaxed": ["singlet", "triplet", "quintet"], "electronic_energies_of_other_low_spins_over_this_one_eV": {"singlet": {"ωB97M-V": 0.25, "PBE0-D3(BJ)": 0.25, "r²SCAN-D4": 0.25, "B2GP-PLYP-D3(BJ)": 0.27, "note": "This is a mixture of spins (⟨S²⟩ is 0.98 in ωB97M-V), so the pure singlet's gap may differ much. It's probably about twice as large."}}, "starts_relaxed": {"by the learned potential": 32, "by DFT": 7}, "in_ωB97X-D3(BJ)": {"parts": [{"part": "Ir", "count": 1, "Hirshfeld_charge_e": 0.69, "Hirshfeld_spin": 1.95}, {"part": "C2H4", "count": 1, "distances_Å": {"Ir–C": [2.088, 2.088]}, "Hirshfeld_charge_e": 0.31, "Hirshfeld_spin": 0.06}], "zero_point_energy_eV": 1.47, "harmonic_wavenumbers_cm⁻¹": "430 485 688 826 960 1072 1079 1218 1244 1466 1542 3128 3136 3217 3230", "atoms_Å": "Ir 0.000 0.000 0.000; C -0.045 1.439 -1.513; C 0.492 0.233 -2.016; H 0.616 2.261 -1.246; H -1.078 1.707 -1.725; H 1.567 0.123 -2.138; H -0.127 -0.432 -2.615"}}, {"species": "Ir(C2H4)⁻", "spin": "singlet", "⟨S²⟩_in_ωB97M-V": 0.2, "spins_relaxed": ["singlet", "triplet"], "electronic_energies_of_other_low_spins_over_this_one_eV": {"triplet": {"ωB97M-V": 0.13, "PBE0-D3(BJ)": 0.21, "r²SCAN-D4": 0.24, "B2GP-PLYP-D3(BJ)": 0.06}}, "starts_relaxed": {"by the learned potential": 28, "by DFT": 6}, "in_ωB97X-D3(BJ)": {"parts": [{"part": "Ir", "count": 1, "Hirshfeld_charge_e": -0.55, "Hirshfeld_spin": -0.05}, {"part": "C2H4", "count": 1, "distances_Å": {"Ir–C": [2.017, 2.017]}, "Hirshfeld_charge_e": -0.45, "Hirshfeld_spin": 0.05}], "zero_point_energy_eV": 1.417, "harmonic_wavenumbers_cm⁻¹": "510 568 726 739 790 973 1026 1136 1206 1455 1506 3025 3038 3071 3093", "atoms_Å": "Ir 0.000 0.000 0.000; C 1.553 1.011 -0.797; C 1.053 1.672 0.404; H 1.374 1.475 -1.772; H 2.524 0.507 -0.759; H 0.511 2.618 0.302; H 1.660 1.649 1.314"}}], "notes_on_the_results": {"doubts": ["ωB97M-V is 0.40 eV from CCSD(T) for the vertical electron affinity (and over 0.35 eV for the anion's vertical detachment energy, the adiabatic electron affinity and 1 threshold), so the main value is unsure.", "CCSD(T) is unsure, since its triples move it by 0.60 eV for e⁻ + Ir(C2H4) → Ir⁺ + C2H4 + 2 e⁻.", "The spin–orbit shift, which is only rough for a transition metal's ions, is 0.31 eV for e⁻ + Ir(C2H4) → Ir + C2H4⁺ + 2 e⁻ (and over 0.3 eV for 1 more threshold).", "The triplet of Ir(C2H4)⁻ lies too close to its singlet to be sure of its spin.", "In ωB97M-V, Ir(C2H4)⁻ is a mixture of spins (⟨S²⟩ is 0.20, against 0.00 for a pure singlet), and no energy is corrected for that.", "The methods disagree on the spin of Ir⁺: the triplet is lower in ωB97M-V, by up to 0.13 eV. The relaxed Ir⁺ is taken as the quintet in every method.", "In ωB97M-V, Ir(C2H4)⁻ at the neutral's structure is a mixture of spins (⟨S²⟩ is 0.37, against 0.00 for a pure singlet), and no energy is corrected for that."]}, "run_times": ["search over shapes, conformers and spins, with the learned potential OrbMol-v2 (7 atoms): 26 s on 4 vCPUs (AMD EPYC).", "ωB97X-D3(BJ) relaxations of a neutral species, with its vibrations, and its single points in four functionals and with spin–orbit coupling, and its ions at that structure, its Hartree–Fock orbitals and its dipole in small fields, in PySCF, 3 runs (1 to 7 atoms): 58 to 1,186 s each on 4 vCPUs (AMD EPYC).", "CCSD(T) in a quadruple-zeta basis, in PySCF, 6 runs (7 atoms): 226 to 526 s each on 8 vCPUs (AMD EPYC, Intel Xeon).", "search over the ions' shapes, conformers and spins, with the learned potential OrbMol-v2, 2 runs (6 to 7 atoms): 25 to 30 s each on 4 vCPUs (AMD EPYC).", "ωB97X-D3(BJ) relaxations of a cation, with its vibrations, and its single points in four functionals and with spin–orbit coupling, in PySCF, 3 runs (1 to 7 atoms): 63 to 849 s each on 4 vCPUs (AMD EPYC).", "ωB97X-D3(BJ) relaxations of an anion, with its vibrations, and its single points in four functionals and with spin–orbit coupling, in PySCF, 2 runs (1 to 7 atoms): 156 to 897 s each on 4 vCPUs (AMD EPYC, Intel Xeon).", "CCSD(T) in a quadruple-zeta basis, in PySCF, 5 runs (1 to 6 atoms): 15 to 87 s each on 4 vCPUs (AMD EPYC).", "ωB97X-D3(BJ) relaxations of an anion, in PySCF (6 atoms): 246 s on 4 vCPUs (Intel Xeon).", "a repeat of two charges' ωB97M-V single points, for the orbital between them, in PySCF, 2 runs (7 atoms): 71 to 78 s each on 4 vCPUs (AMD EPYC)."]}